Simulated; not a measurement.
{"formula": "AgAuZn2", "space_group": "P4/mmm", "property": "Mössbauer parameters", "of": {"nucleus": "197Au"}, "method": {"name": "r²SCAN", "program": "dft", "known_error": "Those of linear gold(I) were 11 to 38% too small, and those of square-planar gold(III) up to 1.9 mm/s off, most of all where the measured one is near zero."}, "notes": ["Spin–orbit coupling is left out, which can move the gradients at and beside Au. In our tests it moved some heavy elements' by next to nothing, and Bi's in Bi₂Se₃ by over half."], "values": {"sites": {"Au": {"isomer_shift_mm_per_s": null, "quadrupole_splitting_mm_per_s": 0.75, "Vzz_1e21_V_per_m2": 7.1, "asymmetry": 0, "Vzz_axis": "along c"}}}, "structure": {"cell": {"a": 4.288, "c": 3.382}, "sites": [["Ag", "1a", 0, 0, 0], ["Au", "1c", 0.5, 0.5, 0], ["Zn", "2e", 0, 0.5, 0.5]], "relaxed_in": "r²SCAN", "starting_structure": "a calculated one from the Alexandria database"}, "ground_state": {"method": "r²SCAN", "program": "dft", "energy_above_hull_meV_per_atom": 19, "magnetic_order": "none"}, "notes_on_the_results": {"notes": ["The parameters are for atoms at rest. Velocities are for the γ ray of 77.3 keV. The splitting has the sign of eQVzz, for the ground level's tabulated quadrupole moment Q of +547 mb (Stone, IAEA, INDC(NDS)-0833, 2021).", "At Au the isomer shift comes out as +2.30 mm/s.", "By Löwdin's projections in the DFT code, Au's d orbitals hold 9.78 electrons, and dxy + dx²−y² − (dxz + dyz)/2 − dz² is 0.00, with z along the axis of Vzz. These counts move charge from anions to cations, so they compare only between sites with like neighbours, and to about 0.03 electron. A positive imbalance makes Vzz more positive, but uneven p orbitals, which aren't counted, often outweigh it.", "The isomer shift is against a source in Pt, from the density at the nucleus by a straight line that is fitted to the measured shifts of 12 sites. It misses those by nearly a fifth of their range, so the shift isn't given as a value.", "The remaining notes are on the crystal's structure and ground state.", "The crystal's relaxation began in space group Cmmm with 4 atoms in the primitive cell, and ended within 0.03 Å of the higher symmetry of space group P4/mmm.", "The crystal lies 19 meV per atom above another structure of this formula, a measured one (COD 2310025) in space group Fm-3m."]}, "run_times": {"this_property": ["r²SCAN single point with electric field gradients (4 atoms, 15,548 k-points): 90 s on 4 vCPUs (Intel Xeon).", "r²SCAN single point with electric field gradients on a coarser k-mesh as a check (4 atoms, 6,272 k-points): 30 s on 4 vCPUs (Intel Xeon).", "r²SCAN single point (4 atoms, 3,380 k-points): 37 s on 4 vCPUs (Intel Xeon).", "Together these used 10 vCPU-minutes."]}}